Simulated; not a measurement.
{"formula": "CsCeCo2F8", "space_group": "R-3", "property": "magnetic ground state among collinear orders", "method": {"name": "r²SCAN+U (U = 1 eV on Ce and 2.3 eV on Co)", "program": "dft", "known_error": "On oxides and halides with a U in our tests, it told rightly whether a magnet has a net moment or is an antiferromagnet in 158 of 184, missed measured ordered moments by 0.3 μB on average, and gave an order to 10 of 11 that really have none."}, "notes": ["The moments are spins alone, and a site's is that within a sphere whose radius is about 0.4 of its atom's shortest bond.", "A label such as F1 counts that element's sites, in the structure's order.", "In our tests on five chlorides and bromides, the gap in r²SCAN with a U was up to 1.5 eV too narrow. We have tested no fluoride, whose gap may be several eV too narrow."], "caution": "Some of these results are doubtful; see the notes after them.", "values": {"magnetic_order": "antiferromagnetic", "kind_of_order_is_decided_in_this_method": true, "net_moment_μB_per_formula_unit": 0.0, "site_moments_μB": {"Ce": [0.95, -0.95], "Co": [2.53, -2.53], "F1": [0.05, -0.05], "F2": [0.04, -0.04]}, "list_of_orders": [{"order": "the ground state's order (spins opposed in none of the Co–Co pairs at 4.64 Å, all at 4.78 Å and none of the Ce–Co pairs at 3.98 Å)", "energy_meV_per_magnetic_atom": -1.6}, {"order": "spins opposed in 2/3 of the Co–Co pairs at 4.64 Å, 2/3 at 4.78 Å and 1/3 of the Ce–Co pairs at 3.98 Å", "energy_meV_per_magnetic_atom": -1.2}, {"order": "spins opposed in 2/3 of the Co–Co pairs at 4.64 Å, 1/3 at 4.78 Å and 2/3 of the Ce–Co pairs at 3.98 Å", "energy_meV_per_magnetic_atom": -0.7}, {"order": "spins opposed in all of the Co–Co pairs at 4.64 Å, all at 4.78 Å and half of the Ce–Co pairs at 3.98 Å", "energy_meV_per_magnetic_atom": -0.3}, {"order": "Ce opposed to Co (spins opposed in none of the Co–Co pairs at 4.64 Å, none at 4.78 Å and all of the Ce–Co pairs at 3.98 Å)", "energy_meV_per_magnetic_atom": -0.2}, {"order": "parallel spins", "energy_meV_per_magnetic_atom": 0}]}, "structure": {"cell": {"a": 6.475, "c": 17.183}, "sites": [["Cs", "3a", 0, 0, 0], ["Ce", "3b", 0, 0, 0.5], ["Co", "6c", 0, 0, 0.2467], ["F", "6c", 0, 0, 0.3581], ["F", "18f", 0.0366, 0.3908, 0.884]], "relaxed_in": "r²SCAN+U (U = 1 eV on Ce and 2.3 eV on Co)", "starting_structure": "a calculated one from the Alexandria database"}, "ground_state": {"method": "r²SCAN+U", "program": "dft", "energy_above_hull_meV_per_atom": 135}, "notes_on_the_results": {"notes": ["By their coarse meshes of k-points, the list's energies can be several meV off.", "The crystal's relaxation moved far from the starting structure.", "Co spins are parallel out to 4.64 Å, and opposed in all of the Co–Co pairs at 4.78 Å and in none at 6.48 Å. Ce spins are parallel out to 6.48 Å, and opposed in all of the Ce–Ce pairs at 6.84 Å and in all at 9.42 Å. The spins form (001) layers 1.4 to 3.0 Å apart, three up and three down.", "This is the lowest state found from 16 collinear starts. The list's distances and energies, per Ce or Co atom, are from rougher runs with fewer k-points, on the structure relaxed from parallel spins. With the full k-points, and relaxed only where that promised a gain, this state lies 1.6 meV per Ce or Co atom below parallel spins. Relaxing this order promised next to no gain, so its structure is the one to which the parallel start relaxed. The list leaves out further states, from −0.3 up.", "The electrons with a U may settle in several states, and this is the lowest that a search found in this cell. The moment on Ce is the spin alone, without the orbital moment, which opposes the spin and is usually larger. A run that starts from free atoms' orbitals, with high parallel spins, ends instead in a metal. That lies 55 meV per atom above the lowest state that a search of the orbitals finds, with both on a starting guess that a learned potential had relaxed and DFT hadn't."]}}